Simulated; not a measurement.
{"formula": "Co5Ga", "space_group": "C2/m", "property": "magnetic moments under pressure", "method": {"name": "r²SCAN, from cells of slightly less and more volume with the shape and atoms relaxed, at 0 K", "program": "dft", "known_error": "In our tests of r²SCAN on three strongly magnetic metals, the net moment's fall with pressure was within 12% of the measured one in two of them, but three times too small in YFe₂, and in 29 crystals whose d ln m/d ln V was 1 or more, another meta-GGA found no magnetic order in half, and typically differed by a factor of two in the rest."}, "notes": ["The remaining notes are on the crystal's structure and ground state.", "r²SCAN puts the magnetic metals Cr, Fe and Co too low in energy beside many of their compounds, so one that has been made can seem unstable, most of all where that element is among its competing phases.", "r²SCAN can give a metal moments that are too large, or that the real one lacks, and can choose the wrong order."], "values": {"log_moment_slope_with_log_volume": 0.47, "hydrostatic_bulk_modulus_GPa": 188}, "structure": {"cell": {"a": 4.374, "b": 7.557, "c": 4.357, "beta": 109.63}, "sites": [["Co", "2a", 0, 0, 0], ["Co", "4g", 0, 0.3301, 0], ["Co", "4h", 0, 0.1665, 0.5], ["Ga", "2d", 0, 0.5, 0.5]], "relaxed_in": "r²SCAN", "starting_structure": "a calculated one from the Alexandria database"}, "ground_state": {"method": "r²SCAN", "program": "dft", "energy_above_hull_meV_per_atom": 49, "magnetic_order": "ferromagnetic"}, "notes_on_the_results": {"notes": ["With 2% less and more volume (steps of 0.02 in ln V), and the shape and atoms relaxed, in the same magnetic order, the pressure changes by +3.93 and −3.59 GPa, which is a bulk modulus of 188 GPa. Each 1% of volume changes a by 0.34%, b by 0.33% and c by 0.34%, and the angles too.", "The integral of the spin density's size, which is 1.63 μB per atom, changes by −0.95% when squeezed and by +0.95% when stretched, so d ln m/d ln V is 0.47. The net moment changes by −0.074 and +0.072 μB per formula unit.", "The remaining notes are on the crystal's structure and ground state.", "Another structure of this formula, one from Alexandria in space group C2/m too but with its atoms arranged differently, lies 8 meV per atom below the crystal."]}, "run_times": {"this_property": ["r²SCAN relaxation in a fixed cell, 9 runs (6 atoms, 1,452 k-points, spin-polarised): from 25 s (1 step) to 58 s (3 steps) on 16 vCPUs (AMD EPYC), summing to 5.2 min."]}}